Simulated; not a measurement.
{"formula": "Ni0.5Ca0.5Nb2O6", "space_group": "Pbcn", "property": "random alloy", "of": {"alloy": "Ni1-xCaxNb2O6", "x": 0.5}, "method": {"name": "r²SCAN+U (U = 2.4 eV on Ni) on a special quasirandom cell of 108 atoms, at 0 K and without the entropy of mixing; the gap is HSE06's without spin–orbit coupling, from that cell's highest filled level to its lowest empty one", "program": "The DFT code, and icet 4.0 for the arrangement", "known_error": "In our tests on 44 magnetic insulators of 3d metals, HSE06 missed the measured gap, mostly an edge of absorption, by 0.7 eV on average, and was usually too wide."}, "notes": ["The gap is that of one small arrangement, whose outermost levels may lie on a few atoms, so it can differ in a larger cell.", "In our tests two codes' mixing energies differed by up to 1.3 meV per atom, which here would be 0.05 eV in the interaction parameter.", "r²SCAN+U can choose the wrong magnetic order for an end member, or give one to a crystal that really has none.", "The cell has only 12 shared sites, so it is a rough stand-in for a random alloy.", "The distances are means over each shared site's 6 nearest atoms.", "The formation energy is relative to fcc Ca, Ni's fitted energy, bcc Nb and O₂'s fitted energy."], "values": {"band_gap_eV": 4.57, "mixing_energy_meV_per_atom": 19.3, "interaction_parameter_eV_per_shared_site": 0.696, "formation_energy_eV_per_atom": -2.919, "net_spin_moment_μB_per_atom": 0.11, "mean_sizes_of_spin_moments_in_atomic_spheres_μB": {"Ni": 1.72}, "density_g_per_cm3": 5.1, "volume_Å3_per_atom": 11.97, "volume_above_vegards_law_percent": 0.8, "mean_nearest_neighbour_distances_Å": {"Ni–O": 2.11, "Ca–O": 2.3}}, "structure": {"cell": {"a": 14.573, "b": 5.785, "c": 5.112}, "sites": [[{"Ni": 0.5, "Ca": 0.5}, "4c", 0, 0.1779, 0.25], ["Nb", "8d", 0.1625, 0.3175, 0.7676], ["O", "8d", 0.0826, 0.1139, 0.9041], ["O", "8d", 0.0997, 0.4065, 0.455], ["O", "8d", 0.2442, 0.3699, 0.0967]], "relaxed_in": "r²SCAN+U", "starting_structure": "one between the relaxed NiNb2O6 and CaNb2O6, both begun in the structure of NiNb2O6, which is a measured one from the Crystallography Open Database"}, "ground_state": {"method": "r²SCAN+U", "program": "dft", "energy_above_hull_meV_per_atom": 19}, "notes_on_the_results": {"notes": ["CaNb2O6 keeps this space group, but differs much from NiNb2O6 in its atoms' places or its cell's shape, and the mixing energy and Vegard's law are taken from that form.", "The cell's spins were started in the ferromagnetic order that was found for NiNb2O6. No other start was tried, so a lower state may exist, and a real alloy's spins may be disordered. The mixing energy is taken from each end member's own lowest state, which for CaNb2O6 has no moments.", "The structure is the supercell's average, in NiNb2O6's symmetry, and the atoms lie up to 0.17 Å from its sites. A learned potential took the relaxation's first steps, and DFT finished it."]}, "run_times": {"this_property": ["The learned potential PET-OMat, first guess at the structure, which DFT may not use (36 atoms): 10 s on 4 vCPUs (AMD EPYC).", "r²SCAN+U single point, 5 runs (36 atoms, 24 k-points): from 15 s (light settings) to 40 s (spin-polarised, light settings) on 4 vCPUs (AMD EPYC), summing to 2.5 min.", "r²SCAN+U single point, 14 runs (spin-polarised): from 11 s (36 atoms, 24 k-points, light settings) to 77 s (36 atoms, 100 k-points) on 16 vCPUs, summing to 7.5 min.", "r²SCAN+U relaxation (36 atoms, 24 k-points, spin-polarised, 6 steps): 28 s on 16 vCPUs (Intel Xeon).", "r²SCAN+U single point with band energies (36 atoms, 100 k-points, bands at 49 k-points, spin-polarised): 2.1 min on 16 vCPUs (AMD EPYC).", "r²SCAN+U single point with band energies (36 atoms, 100 k-points, bands at 18 k-points, spin-polarised): 4 s on one H100 GPU.", "The learned potential PET-MAD, first guess at the structure, which DFT may not use (36 atoms): 15 s on 4 vCPUs (AMD EPYC).", "r²SCAN single point, 3 runs (36 atoms): from 12 s (24 k-points, spin-polarised) to 16 s (100 k-points) on 16 vCPUs (AMD EPYC), summing to 44 s.", "r²SCAN relaxation, 2 runs (36 atoms): 14 s (24 k-points, 6 steps) and 16 s (12 k-points, 8 steps) on 16 vCPUs (AMD EPYC).", "r²SCAN single point with band energies, 2 runs (36 atoms, 100 k-points): 17 s (bands at 11 k-points) and 28 s (bands at 48 k-points) on 16 vCPUs (AMD EPYC).", "The learned potential PET-OMat, relaxations of the shaken end members, with the choice of their supercell (108 atoms): 65 s on 4 vCPUs (AMD EPYC).", "icet and the learned potential PET-OMat, search for a special quasirandom structure, and its relaxation to start DFT from (108 atoms): 68 s on 4 vCPUs (AMD EPYC).", "r²SCAN+U relaxation (108 atoms, 12 k-points, spin-polarised, 5 steps): 4.1 min on 16 vCPUs (AMD EPYC).", "r²SCAN+U single point (108 atoms, 36 k-points, spin-polarised): 4.5 min on 16 vCPUs (AMD EPYC).", "r²SCAN+U single point with band energies, 3 runs (108 atoms, 36 k-points, spin-polarised): from 8.0 min (bands at 15 k-points) to 15 min (bands at 75 k-points) on 16 vCPUs (AMD EPYC), summing to 33 min.", "HSE06 single point with band energies (108 atoms, 4 k-points, bands at 2 k-points, spin-polarised): 4.2 min on 32 vCPUs (AMD EPYC).", "Together these used 17 vCPU-hours and 4 s of an H100.", "Its runs, timed or not, include those on its pure end members."]}}